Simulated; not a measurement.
{"material": "amorphous Y₀.₇Nd₀.₃O₁.₅ on monolayer WSe₂", "family": "amorphous insulators on monolayer channels", "design": {"channel": "WSe2", "host": "Y", "guest": "Nd", "share": 0.3, "nitrogen": 0}, "what": "one periodic stack of partly crystallised Y₀.₇Nd₀.₃O₁.₅ and monolayer WSe₂, with two interfaces", "formula": "Nd14W12Y32H8O73Se24", "method": "A stack is periodic, with one perfect trigonal prismatic sheet of 12 formula units between the two faces of a film of the insulator. The film was melted and quenched alone by the learned potential PET-MAD, with every mass set to 25 u, and four hydrogens on each face, which extra anions balance (two H₂O in an oxide). Restraints kept it within 21 Å, the anions apart, and each hydrogen on an anion near its face. That potential, with D3's dispersion, laid the sheet on the film and set the stack's height. Then r²SCAN+rVV10 relaxed its atoms for up to about eight steps at Γ, and r²SCAN at one other k-point lined up the sheet and the film's middle by the potentials at their atoms. The insulator's edges are medians over 6 cells of the glass alone, which PET-MAD quenched and r²SCAN relaxed. They are from PBE0 with 1/ε∞ of exact exchange, in one snapshot of PET-MAD's zero-point and 300 K vibrations. The sheet is cut from the 2H crystal, as r²SCAN+rVV10 relaxes that. Its edges are the free sheet's in HSE06, each moved as spin–orbit coupling moves r²SCAN's. The code is our DFT code, but for the crystal, the spin–orbit shifts and the glass's ε∞, which are VASP's.", "check_against_measurements": {"summary": "This method failed its check, against 20 barriers for holes by photoemission on MoS₂ and WS₂ of one or more layers. A change of insulator was 1.31 eV off (root mean square), where 0.5 was allowed and predicting no change gives 1.28. The values were 1.0 eV off, and the worst, one each of TiO₂ and ZnO, 2.5 eV. Three changes of channel on silica were 0.95 eV off, against 0.57. Six conduction edges by internal photoemission were from 0.4 eV too low to 1.4 eV too high. These figures are from before hydrogen was tethered to the anions in the melt. The channel's gap, which the barrier for electrons subtracts, is unchecked, as are the density, the permittivity and the bonds.", "properties": {}}, "known_limit": "Where our DFT code holds a lanthanide's 4f shell in the core, it uses pslibrary's PAW files with an added f projector. That projector was set by agreement with VASP, so a repeat in VASP isn't wholly independent.", "caveats": ["The barriers rest on the dipoles of the film's faces, which the potential and the assumed amount of hydrogen set, and the standard errors leave that out. The potential feels no long-range field, and nothing keeps a film unpolarised. So a stack's barriers are for the film's middle, between faces whose own can differ by 2 eV. An insulator that is grown on a sheet may meet it quite differently, and its screening of the sheet's gap isn't included.", "A stack has a gap if r²SCAN gives it over 0.3 eV at its one k-point. The others are averaged in, and the mean is unsound if they are the majority.", "The learned potential treated Nd as La. DFT has Nd with its 4f shell in the core, so the edges leave out any 4f levels.", "By our own rule, a cell is partly crystallised if its cations' strongest Bragg peak is over half a perfect crystal's. Glassy ones have 0.15 to 0.4 of it, and some lie between.", "The hybrid's gaps of these glasses can miss those of real films by about 2 eV either way. Silica's is 9.9 eV against a measured 8.9 (Afanas'ev and Stesmans, 2000).", "The quick quench leaves defects in some films, such as molecules of water, or silicon with under four anions."], "this_stack": {"electron_barrier_ev": 2.52, "hole_barrier_ev": 1.035, "r2scan_gap_at_one_k_point_ev": 1.795}, "mean_of_all_stacks": {"electron_barrier_ev": 2.738, "hole_barrier_ev": 0.817, "percent_with_a_gap": 100.0}, "partly_crystallised": true, "strongest_bragg_peak_of_the_cations": 0.71, "closest_pair_across_without_hydrogen": {"atoms": "Se–O", "angstrom": 2.83}, "hydrogens_on_no_anion": 0, "oxygens_with_two_or_more_hydrogens": 0, "quench_ps": 14.7, "structure_from_learned_potential": {"lattice_angstrom": [[11.424, 0.0, 0.0], [-5.712, 9.894, 0.0], [0.0, 0.0, 25.199]], "sites_fractional": [["W", 0.1594, 0.6671, 0.0594], ["Se", 0.8258, 0.3325, 0.9925], ["Se", 0.8262, 0.3338, 0.1251], ["W", 0.3265, 0.9994, 0.06], ["Se", 0.993, 0.6667, 0.993], ["Se", 0.9916, 0.6652, 0.1252], ["W", 0.1571, 0.1672, 0.0588], ["Se", 0.8266, 0.8331, 0.9924], ["Se", 0.825, 0.8323, 0.1251], ["W", 0.3272, 0.502, 0.0576], ["Se", 0.9919, 0.1655, 0.992], ["Se", 0.9916, 0.1654, 0.1253], ["W", 0.4925, 0.8335, 0.0595], ["Se", 0.1574, 0.4978, 0.9939], ["Se", 0.1593, 0.4988, 0.1242], ["W", 0.495, 0.335, 0.0582], ["Se", 0.1591, 0.9998, 0.9959], ["Se", 0.1587, 0.0006, 0.1251], ["W", 0.6599, 0.6664, 0.0584], ["Se", 0.3264, 0.3332, 0.9922], ["Se", 0.3266, 0.3357, 0.122], ["W", 0.827, 0.9996, 0.0589], ["Se", 0.4939, 0.6691, 0.9925], ["Se", 0.4928, 0.6659, 0.1247], ["W", 0.6605, 0.1672, 0.0593], ["Se", 0.3263, 0.8333, 0.9937], ["Se", 0.3257, 0.8328, 0.1258], ["W", 0.8253, 0.4994, 0.0585], ["Se", 0.4924, 0.1647, 0.9937], ["Se", 0.4935, 0.1681, 0.1249], ["W", 0.9909, 0.8317, 0.0595], ["Se", 0.6603, 0.5005, 0.9919], ["Se", 0.6595, 0.5002, 0.1247], ["W", 0.9906, 0.3302, 0.059], ["Se", 0.6602, 0.9998, 0.9938], ["Se", 0.6602, 0.0002, 0.1251], ["O", 0.0792, 0.7348, 0.3138], ["O", 0.3467, 0.3717, 0.3216], ["O", 0.8721, 0.7938, 0.5293], ["O", 0.236, 0.8492, 0.4424], ["O", 0.3296, 0.1681, 0.4017], ["Nd", 0.7072, 0.057, 0.8069], ["Nd", 0.2808, 0.1506, 0.6989], ["Y", 0.3927, 0.0758, 0.8344], ["Y", 0.835, 0.9602, 0.5354], ["Nd", 0.0661, 0.4111, 0.8301], ["Y", 0.7421, 0.056, 0.4227], ["O", 0.5401, 0.9565, 0.4657], ["Y", 0.2991, 0.7879, 0.3227], ["O", 0.4168, 0.9078, 0.6477], ["Y", 0.0568, 0.3343, 0.4623], ["O", 0.5169, 0.5399, 0.4108], ["O", 0.167, 0.9624, 0.8741], ["Y", 0.7093, 0.3877, 0.8115], ["O", 0.2177, 0.0489, 0.6067], ["O", 0.4632, 0.5935, 0.6656], ["O", 0.4452, 0.1655, 0.4992], ["Y", 0.0763, 0.8817, 0.4876], ["O", 0.1967, 0.918, 0.707], ["O", 0.9352, 0.6534, 0.4648], ["O", 0.1112, 0.7589, 0.5478], ["O", 0.9137, 0.4506, 0.5253], ["O", 0.5387, 0.6261, 0.8635], ["Y", 0.111, 0.1112, 0.4074], ["Y", 0.7713, 0.6942, 0.437], ["O", 0.9813, 0.8833, 0.4102], ["Y", 0.8803, 0.2742, 0.5705], ["O", 0.9948, 0.4595, 0.4164], ["Y", 0.978, 0.508, 0.3343], ["O", 0.038, 0.0559, 0.7263], ["Y", 0.7908, 0.4165, 0.4463], ["O", 0.5619, 0.1551, 0.7774], ["O", 0.3032, 0.1885, 0.7931], ["O", 0.6533, 0.4705, 0.4876], ["Y", 0.3345, 0.1678, 0.3118], ["O", 0.8108, 0.9365, 0.8344], ["Nd", 0.4806, 0.7339, 0.4602], ["O", 0.7451, 0.7306, 0.3479], ["O", 0.6623, 0.2025, 0.4065], ["O", 0.8337, 0.591, 0.8463], ["Y", 0.9628, 0.8395, 0.3262], ["O", 0.1936, 0.5547, 0.3178], ["Y", 0.9705, 0.8413, 0.7111], ["Nd", 0.508, 0.9669, 0.5594], ["O", 0.7703, 0.4257, 0.7269], ["O", 0.0552, 0.3579, 0.7407], ["O", 0.4433, 0.8102, 0.2576], ["Y", 0.1296, 0.6454, 0.4777], ["O", 0.7138, 0.0229, 0.3329], ["Nd", 0.3092, 0.5402, 0.5857], ["O", 0.3672, 0.3726, 0.5447], ["O", 0.447, 0.7427, 0.3663], ["O", 0.1719, 0.6293, 0.8817], ["O", 0.5352, 0.5992, 0.2707], ["O", 0.2279, 0.326, 0.4315], ["O", 0.072, 0.0747, 0.4988], ["O", 0.1095, 0.3659, 0.5493], ["O", 0.7091, 0.5042, 0.6093], ["Y", 0.4225, 0.346, 0.4602], ["Y", 0.9332, 0.1463, 0.3046], ["Y", 0.2685, 0.4771, 0.7129], ["O", 0.5534, 0.3023, 0.3011], ["O", 0.6505, 0.8906, 0.5857], ["Y", 0.6479, 0.1852, 0.3212], ["O", 0.355, 0.7243, 0.5386], ["Nd", 0.6577, 0.206, 0.6864], ["Y", 0.9709, 0.1846, 0.685], ["O", 0.9718, 0.8304, 0.794], ["Nd", 0.0553, 0.065, 0.8235], ["O", 0.7213, 0.8595, 0.457], ["O", 0.0806, 0.6185, 0.7718], ["O", 0.2515, 0.5596, 0.451], ["Y", 0.5974, 0.5002, 0.3321], ["O", 0.4111, 0.0168, 0.334], ["O", 0.3108, 0.5314, 0.7968], ["Y", 0.8811, 0.6179, 0.5595], ["O", 0.5151, 0.2971, 0.8723], ["Nd", 0.3045, 0.7979, 0.7331], ["O", 0.7471, 0.749, 0.7208], ["Nd", 0.5402, 0.3134, 0.5711], ["Nd", 0.6159, 0.8374, 0.6796], ["Nd", 0.6271, 0.5162, 0.6906], ["O", 0.2928, 0.8616, 0.8149], ["Y", 0.9844, 0.5135, 0.6972], ["Y", 0.3972, 0.4068, 0.8353], ["Nd", 0.4222, 0.734, 0.8516], ["O", 0.1631, 0.2869, 0.8567], ["O", 0.3175, 0.2286, 0.2281], ["O", 0.5245, 0.9892, 0.8764], ["Y", 0.0617, 0.7319, 0.8376], ["O", 0.5159, 0.832, 0.7675], ["O", 0.891, 0.3201, 0.6542], ["O", 0.8506, 0.1554, 0.4962], ["O", 0.6552, 0.1861, 0.5898], ["O", 0.0951, 0.0633, 0.3215], ["O", 0.9876, 0.6945, 0.6519], ["O", 0.2041, 0.597, 0.6673], ["O", 0.786, 0.5105, 0.3694], ["O", 0.9617, 0.1755, 0.3917], ["O", 0.2059, 0.2999, 0.6587], ["O", 0.0801, 0.2945, 0.2441], ["O", 0.4986, 0.2783, 0.6658], ["O", 0.5775, 0.4814, 0.7824], ["Nd", 0.3247, 0.4444, 0.2413], ["Y", 0.7366, 0.7093, 0.8168], ["Y", 0.1981, 0.8524, 0.6223], ["O", 0.8412, 0.9251, 0.265], ["O", 0.8304, 0.2852, 0.8316], ["Y", 0.4243, 0.0464, 0.4278], ["Y", 0.1618, 0.1961, 0.5721], ["O", 0.8642, 0.3035, 0.299], ["O", 0.9456, 0.111, 0.6014], ["O", 0.7527, 0.0632, 0.7128], ["Y", 0.3085, 0.5048, 0.3742], ["Y", 0.6192, 0.8038, 0.3053], ["H", 0.0325, 0.344, 0.2397], ["H", 0.4429, 0.8406, 0.222], ["H", 0.3857, 0.2287, 0.2057], ["H", 0.8558, 0.9189, 0.2276], ["H", 0.1605, 0.6133, 0.9195], ["H", 0.5441, 0.3144, 0.9088], ["H", 0.1636, 0.9741, 0.912], ["H", 0.568, 0.0208, 0.9104]]}, "structure_after_r2scan": {"lattice_angstrom": [[11.424, 0.0, 0.0], [-5.712, 9.894, 0.0], [0.0, 0.0, 25.199]], "sites_fractional": [["W", 0.1045, 0.6686, 0.0655], ["Se", 0.771, 0.3341, 0.9985], ["Se", 0.771, 0.3343, 0.1318], ["W", 0.2715, 0.0008, 0.0656], ["Se", 0.9384, 0.668, 0.9986], ["Se", 0.9375, 0.6675, 0.1317], ["W", 0.1036, 0.169, 0.065], ["Se", 0.7718, 0.8337, 0.9983], ["Se", 0.7703, 0.8328, 0.131], ["W", 0.2721, 0.5019, 0.0638], ["Se", 0.9373, 0.1671, 0.998], ["Se", 0.9368, 0.1662, 0.1319], ["W", 0.4369, 0.8333, 0.0653], ["Se", 0.1019, 0.4997, 0.9998], ["Se", 0.1048, 0.5003, 0.131], ["W", 0.4379, 0.3344, 0.0646], ["Se", 0.1044, 0.0017, 0.9998], ["Se", 0.1047, 0.0025, 0.1317], ["W", 0.6041, 0.6669, 0.0644], ["Se", 0.2713, 0.3342, 0.9977], ["Se", 0.2713, 0.3362, 0.1298], ["W", 0.7725, 0.0007, 0.0649], ["Se", 0.4387, 0.6692, 0.9977], ["Se", 0.4378, 0.6665, 0.1312], ["W", 0.605, 0.1683, 0.0651], ["Se", 0.2711, 0.8344, 0.9989], ["Se", 0.2713, 0.8343, 0.1321], ["W", 0.7715, 0.501, 0.065], ["Se", 0.4374, 0.1665, 0.9989], ["Se", 0.4387, 0.168, 0.1312], ["W", 0.9378, 0.8338, 0.0652], ["Se", 0.6051, 0.5008, 0.998], ["Se", 0.6041, 0.5006, 0.1313], ["W", 0.9359, 0.3316, 0.0653], ["Se", 0.605, 0.0008, 0.9999], ["Se", 0.6052, 0.0009, 0.1313], ["O", 0.091, 0.7318, 0.3156], ["O", 0.3595, 0.3759, 0.3259], ["O", 0.8875, 0.7931, 0.5253], ["O", 0.2525, 0.8457, 0.4314], ["O", 0.3463, 0.1763, 0.3993], ["Nd", 0.7238, 0.0517, 0.8011], ["Nd", 0.2948, 0.1433, 0.6945], ["Y", 0.4103, 0.0691, 0.8282], ["Y", 0.8567, 0.965, 0.5347], ["Nd", 0.0846, 0.4051, 0.8225], ["Y", 0.7534, 0.0598, 0.4232], ["O", 0.5528, 0.9646, 0.4691], ["Y", 0.3135, 0.803, 0.3314], ["O", 0.4343, 0.9088, 0.6465], ["Y", 0.0706, 0.3382, 0.4634], ["O", 0.5336, 0.5487, 0.4128], ["O", 0.1829, 0.9599, 0.8731], ["Y", 0.7277, 0.3824, 0.808], ["O", 0.2298, 0.0453, 0.605], ["O", 0.4819, 0.5887, 0.6625], ["O", 0.4483, 0.171, 0.4985], ["Y", 0.0885, 0.883, 0.483], ["O", 0.2133, 0.9121, 0.7025], ["O", 0.9427, 0.6522, 0.4562], ["O", 0.125, 0.7604, 0.5412], ["O", 0.9345, 0.4534, 0.5205], ["O", 0.5537, 0.6218, 0.8607], ["Y", 0.1269, 0.1188, 0.4063], ["Y", 0.7752, 0.6987, 0.439], ["O", 0.9906, 0.8907, 0.409], ["Y", 0.8978, 0.2779, 0.5693], ["O", 0.0136, 0.4631, 0.4126], ["Y", 0.998, 0.5054, 0.3298], ["O", 0.0541, 0.0494, 0.723], ["Y", 0.8059, 0.4184, 0.4428], ["O", 0.5806, 0.1499, 0.7729], ["O", 0.3204, 0.1796, 0.7876], ["O", 0.67, 0.4689, 0.487], ["Y", 0.3431, 0.1696, 0.31], ["O", 0.8327, 0.9355, 0.827], ["Nd", 0.491, 0.7458, 0.4618], ["O", 0.7591, 0.7193, 0.3487], ["O", 0.6734, 0.2034, 0.4099], ["O", 0.8517, 0.5855, 0.8434], ["Y", 0.9756, 0.8396, 0.3266], ["O", 0.2158, 0.546, 0.3141], ["Y", 0.9882, 0.8355, 0.7068], ["Nd", 0.54, 0.9663, 0.5636], ["O", 0.7864, 0.424, 0.7233], ["O", 0.074, 0.358, 0.7351], ["O", 0.4527, 0.8156, 0.2631], ["Y", 0.1371, 0.6459, 0.4715], ["O", 0.7258, 0.0292, 0.3341], ["Nd", 0.3271, 0.541, 0.5841], ["O", 0.3886, 0.379, 0.5464], ["O", 0.4582, 0.7476, 0.3703], ["O", 0.1913, 0.6141, 0.8775], ["O", 0.543, 0.6052, 0.2728], ["O", 0.2422, 0.3296, 0.4343], ["O", 0.0876, 0.0747, 0.4974], ["O", 0.1269, 0.3682, 0.55], ["O", 0.7265, 0.5062, 0.6071], ["Y", 0.4379, 0.3499, 0.4615], ["Y", 0.9412, 0.1426, 0.3048], ["Y", 0.2874, 0.4724, 0.7088], ["O", 0.5574, 0.3048, 0.2916], ["O", 0.6807, 0.8962, 0.5891], ["Y", 0.6751, 0.2211, 0.3236], ["O", 0.3842, 0.7336, 0.5421], ["Nd", 0.6757, 0.2067, 0.6839], ["Y", 0.9853, 0.179, 0.6828], ["O", 0.991, 0.8219, 0.7896], ["Nd", 0.074, 0.0555, 0.8171], ["O", 0.7294, 0.8621, 0.4584], ["O", 0.1007, 0.6136, 0.7677], ["O", 0.266, 0.563, 0.4547], ["Y", 0.6046, 0.4988, 0.3294], ["O", 0.4258, 0.0264, 0.3342], ["O", 0.3275, 0.5239, 0.7922], ["Y", 0.8951, 0.6163, 0.5568], ["O", 0.5306, 0.2868, 0.8687], ["Nd", 0.3176, 0.7928, 0.7274], ["O", 0.7636, 0.7417, 0.7169], ["Nd", 0.5574, 0.3133, 0.5707], ["Nd", 0.6342, 0.829, 0.6797], ["Nd", 0.6404, 0.5103, 0.6882], ["O", 0.3074, 0.854, 0.8115], ["Y", 0.0014, 0.5101, 0.6935], ["Y", 0.414, 0.4016, 0.8307], ["Nd", 0.4328, 0.7249, 0.8426], ["O", 0.1755, 0.2779, 0.8499], ["O", 0.3385, 0.259, 0.2268], ["O", 0.5457, 0.9731, 0.8695], ["Y", 0.0819, 0.7262, 0.8336], ["O", 0.526, 0.824, 0.7614], ["O", 0.9043, 0.3155, 0.6528], ["O", 0.8667, 0.1563, 0.4963], ["O", 0.6714, 0.1913, 0.5881], ["O", 0.1079, 0.0645, 0.3204], ["O", 0.0084, 0.6911, 0.6462], ["O", 0.2253, 0.596, 0.6639], ["O", 0.7829, 0.4587, 0.3568], ["O", 0.9754, 0.1799, 0.3914], ["O", 0.2236, 0.2921, 0.6577], ["O", 0.084, 0.2862, 0.2398], ["O", 0.5128, 0.2765, 0.663], ["O", 0.5966, 0.4784, 0.78], ["Nd", 0.3184, 0.457, 0.2514], ["Y", 0.7538, 0.7035, 0.8134], ["Y", 0.2172, 0.8511, 0.6165], ["O", 0.8485, 0.9206, 0.2683], ["O", 0.8497, 0.2787, 0.8252], ["Y", 0.4417, 0.0562, 0.4284], ["Y", 0.1824, 0.1991, 0.5708], ["O", 0.8829, 0.304, 0.2935], ["O", 0.967, 0.1161, 0.5989], ["O", 0.7657, 0.059, 0.7099], ["Y", 0.3266, 0.5107, 0.3792], ["Y", 0.6278, 0.8066, 0.3092], ["H", 0.0281, 0.3281, 0.2392], ["H", 0.4765, 0.8867, 0.2377], ["H", 0.4355, 0.2947, 0.2248], ["H", 0.8591, 0.9099, 0.231], ["H", 0.1771, 0.5897, 0.9145], ["H", 0.5611, 0.3054, 0.905], ["H", 0.1775, 0.9798, 0.9099], ["H", 0.5915, 0.0049, 0.903]]}, "definitions": "The barrier for holes is the channel's valence edge less the insulator's, and that for electrons is the insulator's conduction edge less the channel's. By our own rule, the glass's valence edge passes over one filled level for every 20 anions, which in oxides usually puts it 0.2 to 0.7 eV under the highest, and with nitrogen can put it further. Its conduction edge passes over up to as many empty levels that are spread over fewer than ten atoms.", "run_times": ["r²SCAN and HSE06 on the channel in our DFT code, 2 runs (3 to 12 atoms): 24 to 45 s each on 16 vCPUs (AMD EPYC, Intel Xeon).", "melt, quench and vibrations of the glass with PET-MAD, 6 runs (100 atoms): 1,949 to 3,194 s each on 4 vCPUs (AMD EPYC).", "r²SCAN relaxation of the glass in our DFT code, 6 runs (100 atoms): 125 to 705 s each on 16 vCPUs (AMD EPYC).", "levels of the glass in our DFT code, once with HSE06 and twice with dielectric-dependent PBE0, 6 runs (100 atoms): 237 to 841 s each on 16 vCPUs (AMD EPYC, Intel Xeon).", "melt and quench of the film with PET-MAD, 16 runs (127 atoms): 1,577 to 3,429 s each on 4 vCPUs (AMD EPYC).", "relaxation of the sheet on the film with PET-MAD and D3, 16 runs (163 atoms): 368 to 1,013 s each on 4 vCPUs (AMD EPYC).", "r²SCAN+rVV10 relaxation of the stack in our DFT code, 16 runs (163 atoms): 98 to 196 s each on 16 vCPUs (AMD EPYC, Intel Xeon)."]}